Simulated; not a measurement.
{"formula": "Hf2CuSi4", "space_group": "Cmcm", "property": "surface energy and work function", "of": {"face": "(1 1 0)", "termination": "Hf, with Si at 0.24 Å, Si at 0.57 Å and Cu at 0.74 Å beneath it as cut"}, "method": {"name": "r²SCAN on a slab", "program": "dft", "known_error": "In our r²SCAN tests, work functions were 0.2 eV too low on average and up to 0.7 (37 faces of 16 crystals), and five elements' mean surface energies within 21% of measurement; compounds' are untested."}, "notes": ["The surface stress is rough: in our test on one face of a metal, it went from 0.8 to 1.9 N/m with the mesh and the thickness.", "The cut breaks 23.4 Hf–Si (2.69 to 2.94 Å), 6.7 Si–Si (2.59 Å), 3.3 Cu–Cu (2.59 Å), 3.3 Cu–Si (2.38 Å), 3.3 Hf–Cu (3.01 Å) and 3.3 Hf–Hf (3.54 Å) bonds per nm², for the two new faces together.", "The slab is bare and stoichiometric. A learned potential (PET-OMat) chose its cut and starting positions, from which r²SCAN relaxed it. A reconstruction may have been missed, and no other thickness was tried.", "The values leave out spin–orbit coupling."], "values": {"surface_energy_J_per_m2": 2.07, "work_function_eV": 3.91, "tensile_surface_stress_averaged_over_directions_N_per_m": 1.0, "outer_atoms_move_out_from_slab_middle_A": {"Hf": -0.21}}, "structure": {"cell": {"a": 3.662, "b": 32.474, "c": 3.654}, "sites": [["Hf", "4c", 0, 0.0468, 0.25], ["Hf", "4c", 0, 0.3236, 0.25], ["Cu", "4c", 0, 0.75, 0.25], ["Si", "4c", 0, 0.203, 0.25], ["Si", "4c", 0, 0.4759, 0.25], ["Si", "4c", 0, 0.6122, 0.25], ["Si", "4c", 0, 0.8876, 0.25]], "relaxed_in": "r²SCAN", "starting_structure": "a calculated one from the Materials Project", "slab": {"atoms": 42, "thickness_A": 10.9, "surface_cell": {"a": 3.65, "b": 16.34, "gamma": 90.0}}}, "ground_state": {"method": "r²SCAN", "program": "dft", "energy_above_hull_meV_per_atom": 3, "magnetic_order": "none"}, "run_times": {"this_property": ["The learned potential PET-OMat, first guess at the structure, which DFT may not use (14 atoms): 8 s on 4 vCPUs (AMD EPYC).", "The learned potential PET-OMat, screening and relaxations of candidate slabs, 4 runs (at most 112 atoms): from 24 s (1 face) to 3.8 min (15 faces) on 16 vCPUs (AMD EPYC), summing to 5.5 min.", "r²SCAN relaxation in a fixed cell (14 atoms, 100 k-points, cell with vacuum, 4 steps): 38 s on 4 vCPUs (Intel Xeon 6975P-C).", "r²SCAN relaxation in a fixed cell, 2 runs (42 atoms, 30 k-points, cell with vacuum, 6 steps): 51 s to 2.4 min each on 16 vCPUs.", "r²SCAN single point, 2 runs (14 atoms): 71 s (225 k-points, cell with vacuum) and 2.7 min (900 k-points) on 4 vCPUs (Intel Xeon).", "r²SCAN single point, 4 runs: from 52 s (14 atoms, 1,080 k-points) to 2.3 min (42 atoms, 60 k-points, cell with vacuum) on 16 vCPUs (Intel Xeon), summing to 5.5 min.", "Together these used 4.1 vCPU-hours.", "These runs were for 3 cuts of its faces together."]}}